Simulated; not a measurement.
{"formula": "HfRhGe", "space_group": "Pnma", "property": "relaxed structure and formation energy", "method": {"name": "r²SCAN", "program": "dft", "known_error": "On alloys and other crystals with few anions or none in our tests, it missed measured formation enthalpies by 0.05 eV per atom and volumes by 1.5% on average. Its competing phases and elements may have used one too. Put on one zero, their energies agreed within 0.13 meV per atom in nine of ten, but about one magnetic run in fifty ended in another state."}, "notes": ["A learned potential took the relaxation's first steps, and DFT finished it. No distortion of lower symmetry was looked for, except any that an order of spins or orbitals brings, so the crystal may be unstable against one.", "The values with spin–orbit coupling rest on a further run, with no atom moved. All the others leave it out.", "The hull is built from a list of measured and predicted phases of these elements, in the same method. Most of those were relaxed by a learned potential and then loosely by DFT, which in a few left the potential's cell as it was.", "In our tests the cohesive energies of 22 transition metals missed by 0.4 eV per atom on average, and a compound carries its elements' errors in proportion.", "The states at the Fermi level are averaged over about 0.1 eV.", "The formation energy is relative to hcp Hf, fcc Rh and diamond Ge."], "structure": {"cell": {"a": 6.544, "b": 3.966, "c": 7.556}, "sites": [["Hf", "4c", 0.024, 0.25, 0.1914], ["Rh", "4c", 0.1467, 0.25, 0.5671], ["Ge", "4c", 0.2637, 0.25, 0.8844]], "relaxed_in": "r²SCAN", "before_relaxation": {"source": "a calculated one from the Materials Project", "space_group": "Pnma", "cell": {"a": 6.541, "b": 3.962, "c": 7.55}, "sites": [["Hf", "4c", 0.0241, 0.25, 0.1918], ["Rh", "4c", 0.1463, 0.25, 0.5678], ["Ge", "4c", 0.263, 0.25, 0.8848]]}}, "values": {"formation_energy_eV_per_atom": -0.935, "energy_above_hull_meV_per_atom": 0, "cohesive_energy_eV_per_atom": 6.16, "band_gap_eV": 0.0, "states_at_fermi_level_per_eV_per_atom": 0.64, "unenhanced_sommerfeld_coefficient_mJ_per_K2_per_mol_of_atoms": 1.51, "density_g_per_cm3": 11.99, "volume_Å3_per_atom": 16.34, "magnetic_order": "none", "formation_energy_with_spin_orbit_eV_per_atom": -0.935, "band_gap_with_spin_orbit_eV": 0.0, "states_at_fermi_level_with_spin_orbit_per_eV_per_atom": 0.64, "dimensions_of_bonding": 3, "is_polar": false, "nearest_neighbours_Å": {"Rh–Ge": 2.49, "Hf–Ge": 2.79}, "neighbours": {"Hf": "5 Ge (2 at 2.79, 1 at 2.80 and 2 at 2.83 Å), 6 Rh at 2.92 to 3.15 Å and 4 Hf (2 at 3.39 and 2 at 3.52 Å)", "Rh": "4 Ge (2 at 2.49, 1 at 2.52 and 1 at 2.53 Å), 6 Hf at 2.92 to 3.15 Å and 2 Rh at 2.94 Å [distorted cuboctahedron]", "Ge": "4 Rh (2 at 2.49, 1 at 2.52 and 1 at 2.53 Å) and 5 Hf (2 at 2.79, 1 at 2.80 and 2 at 2.83 Å)"}, "shortest_distances_of_other_pairs_Å": {"Ge–Ge": 3.85}, "lowest_mixture_of_other_formulas": [{"formula": "Hf4Rh7Ge6", "space_group": "Im-3m", "share_of_atoms": 0.675, "formation_energy_eV_per_atom": -0.866, "structure_is_by_analogy": true}, {"formula": "Hf5Ge4", "space_group": "Pnma", "share_of_atoms": 0.214, "formation_energy_eV_per_atom": -0.763, "structure_is_from": "the Materials Project"}, {"formula": "HfRh", "space_group": "Cmcm", "share_of_atoms": 0.111, "formation_energy_eV_per_atom": -0.946, "structure_is_by_analogy": true}], "energy_above_that_mixture_meV_per_atom": -82}, "notes_on_the_results": {"notes": ["Another structure of this formula, one from the Materials Project in space group P-62m, lies 10 meV per atom above the crystal.", "The relaxed crystal is itself among the listed phases, one from the Materials Project, and the Materials Project or the COD lists a sample in its space group.", "No lower state came from starting with parallel or opposed spins."]}, "run_times": {"relaxation_and_ground_state": ["r²SCAN single point, 9 runs (12 atoms): from 9 s (168 k-points, light settings) to 31 s (168 k-points, spin-polarised, light settings) on 4 vCPUs (AMD EPYC), summing to 3.1 min.", "r²SCAN single point, 3 runs (spin-polarised, light settings): from 10 s (12 atoms, 168 k-points) to 28 s (24 atoms, 96 k-points) on 16 vCPUs (AMD EPYC), summing to 61 s.", "r²SCAN relaxation (12 atoms, 200 k-points, 5 steps): 15 s on 16 vCPUs (AMD EPYC).", "r²SCAN single point with band energies (12 atoms, 224 k-points, bands at 204 k-points): 17 s on 16 vCPUs (AMD EPYC).", "r²SCAN single point with density of states (12 atoms, 108 k-points, 864-point k-mesh for the density of states): 11 s on 16 vCPUs (AMD EPYC).", "r²SCAN+SOC single point with density of states (12 atoms, 108 k-points, 864-point k-mesh for the density of states): 51 s on 16 vCPUs (AMD EPYC).", "Together these used 54 vCPU-minutes."]}}